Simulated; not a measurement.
{"material": "amorphous SiO₂/largely crystalline HfO₂ with an oxide layer of 75% Tc and 25% Ge", "family": "dipole layers between amorphous silica and largely crystalline hafnia", "design": {"dopant": "Ge", "codopant": "Tc", "share": 75}, "added_cations_1e14_per_cm2": {"Ge": 1.81, "Tc": 5.44}, "method": "Learned potentials made this structure. NEP89 quenched the two films, and PET-MAD relaxed them, and then, with every mass set to 25 u, melted the middle of the stack at 5000 K, held it at 3200 K for 4.5 ps, cooled it to 1400 K in 9 ps and then to 100 K, and relaxed it. r²SCAN at 500 eV (PAW, Γ point, dipole correction) then relaxed it for up to 12 steps, towards 0.12 eV/Å. Atoms tagged 0 stayed where the potentials put them, and those tagged 2 moved as one body. The undoped stacks' and crystalline oxides' values were calculated beforehand in the DFT code, with the same PAW files. A threshold shift is the vacuum step of a blank, which is the same stack with a layer of HfO₂, less this stack's. In trials with Tc alone, no chain of bonds joined the silica to the hafnia in 8 of 11 cells. The shift of such a cell is that of two separate faces with the oxide between them, and not of a bonded gate stack.", "check_against_measurements": "This method missed its check: for six elements, differences between mean shifts were 0.32 V off, where 0.25 was allowed and predicting no change gives 0.44. That supports a large change's direction, and not its size. The other quantities are unchecked. No measured shift was compared for Ge. No measured shift was compared for Tc.", "limits": "There is no silicon channel, gate metal or fixed charge, and the layer was put at the interface by hand. The potentials have no explicit long-range electrostatics. PET-MAD's energies favour large dipoles more than r²SCAN's do, so it probably exaggerates differences between layers. The slab's free faces can set its gap. The melt's height is fixed by an assumed volume for each oxide, which the added thickness mostly repeats.", "note": "This is one small glass. Its step scatters from glass to glass by 0.6 to 1.2 V, depending on the layer, so only the mean of many is a prediction. A state's shares are as the DFT code divides it among the atoms, and another division would give other shares.", "zero_of_the_shifts": "The blank only adds HfO₂ to HfO₂, which should shift nothing, yet its vacuum step lies 0.26 ± 0.05 V from that of the stack with no layer, for an unknown cause. So the zero of these shifts is unsure by about that much, and those from the blank were mostly more negative than the measured ones.", "left_out_of_the_mean_because": "the gap was under 0.2 eV", "r2SCAN": {"vacuum_step_hafnia_less_silica_eV": 0.57, "slab_gap_eV": 0.04, "highest_filled_state_shares": {"Si": 0.0, "O": 0.96, "Hf": 0.04, "Tc": 0.0, "Ge": 0.0}, "lowest_empty_state_shares": {"Si": 0.01, "O": 0.49, "Hf": 0.0, "Tc": 0.5, "Ge": 0.0}, "threshold_shift_V": -2.078, "largest_force_left_eV_per_angstrom": 0.428, "dopants": {"Ge": {"effective_coordination_number": 4.05, "oxygen_bond_angstrom": 1.765, "share_of_its_oxygens_on_Si": 0.12, "share_of_its_oxygens_on_Hf": 0.62}, "Tc": {"effective_coordination_number": 3.88, "oxygen_bond_angstrom": 1.722, "share_of_its_oxygens_on_Si": 0.12, "share_of_its_oxygens_on_Hf": 0.24}}, "Si_O_Si_bridges": 45, "oxygens_on_one_Si": 6, "O_O_bonds": 0}, "structure_from_the_learned_potentials": {"cell_angstrom": [10.5, 10.5, 32.0], "elements": "Si O O O O O O Si O Si O O Si O Si Si O O O O O O O Si O Si Si Si O Si O O Si O Si O O O Si Si O O O O O O Si Si O O O O O O Si Si O O O O O Si Si O O O O Si O Si O Si O Hf Hf O Hf Hf Hf O O Hf Hf O O Hf Hf O Hf O O O O O O O Hf O Hf Hf O O O Hf O O O O O O Hf O O Hf O O O Hf O O O Hf O O O Hf O Hf O O O O O O O Hf Hf O Hf Hf O O O O O O O O Tc O O O O O Tc Ge O O Tc Tc O O Tc O Tc O O O O O O Ge O O O O O", "tags": "000101010101000101100110101010011100000101101001111000110010110010111110122221212221221211212122211112212211221111111222222112211121212112212111111111111111111111111111111111111", "positions_angstrom": [[4.192, 7.309, 6.489], [10.113, 2.678, 7.165], [5.676, 0.878, 5.367], [4.81, 7.284, 12.992], [7.445, 2.252, 6.873], [6.522, 5.593, 13.905], [2.158, 2.069, 6.644], [4.817, 8.59, 12.072], [2.629, 6.923, 6.262], [8.425, 1.962, 12.101], [1.363, 6.406, 8.59], [1.204, 7.864, 10.704], [7.486, 5.762, 8.824], [6.693, 7.176, 8.711], [5.198, 10.013, 6.186], [8.731, 0.267, 9.927], [8.448, 8.192, 6.623], [7.705, 5.397, 10.382], [2.872, 7.898, 15.611], [10.499, 6.681, 6.222], [5.989, 3.708, 5.5], [3.694, 3.304, 10.372], [0.474, 10.258, 17.546], [3.377, 1.341, 7.44], [1.584, 7.464, 13.153], [1.363, 6.176, 6.962], [0.481, 0.749, 11.694], [5.959, 2.256, 6.25], [5.317, 8.401, 10.548], [1.162, 3.162, 7.326], [6.44, 9.789, 7.208], [8.874, 5.41, 12.881], [1.155, 6.304, 10.19], [4.435, 7.433, 19.327], [8.837, 1.728, 7.47], [5.156, 6.067, 6.13], [8.263, 9.516, 9.026], [6.666, 4.734, 7.87], [5.213, 7.354, 9.327], [8.953, 4.929, 11.323], [4.788, 8.552, 5.583], [7.209, 2.23, 13.135], [4.742, 5.879, 9.916], [4.737, 2.256, 7.35], [7.856, 0.7, 11.225], [1.644, 3.34, 8.881], [6.424, 5.077, 6.276], [7.02, 2.596, 14.719], [10.267, 0.093, 10.389], [7.193, 1.048, 15.328], [8.814, 3.318, 11.312], [8.926, 6.031, 8.14], [8.643, 1.626, 9.078], [3.774, 10.405, 6.856], [4.96, 5.762, 13.536], [8.048, 5.287, 14.282], [4.245, 7.67, 8.087], [7.83, 5.786, 5.775], [1.036, 9.961, 12.485], [1.404, 4.589, 6.639], [10.305, 5.536, 10.674], [1.775, 8.614, 12.014], [8.938, 6.659, 6.63], [8.978, 0.225, 6.858], [9.882, 1.464, 12.664], [2.813, 1.052, 8.937], [2.375, 5.518, 10.907], [2.453, 2.352, 9.898], [1.623, 1.791, 11.179], [3.856, 4.866, 10.842], [1.941, 0.205, 15.364], [8.029, 9.513, 7.416], [2.911, 9.952, 20.787], [9.473, 1.489, 26.206], [4.225, 9.323, 25.105], [0.726, 7.884, 26.629], [5.974, 1.488, 26.206], [5.845, 0.389, 22.499], [9.473, 6.739, 26.205], [7.697, 1.204, 18.982], [2.475, 8.206, 24.812], [7.723, 9.326, 25.108], [2.474, 6.736, 26.202], [4.246, 4.342, 23.0], [0.721, 5.443, 26.572], [0.724, 4.072, 25.103], [0.743, 3.233, 21.29], [7.719, 5.445, 26.578], [2.499, 0.522, 22.37], [2.472, 4.518, 21.045], [7.725, 2.638, 26.632], [8.969, 9.912, 20.912], [5.974, 2.958, 24.817], [9.605, 7.387, 21.203], [7.725, 7.887, 26.633], [4.223, 7.884, 26.631], [7.722, 4.075, 25.106], [0.699, 9.521, 22.758], [9.425, 5.658, 22.507], [5.634, 5.938, 19.118], [7.664, 9.649, 23.062], [2.474, 2.956, 24.811], [4.222, 2.635, 26.631], [6.142, 5.666, 22.434], [7.719, 0.196, 26.581], [9.462, 0.236, 24.621], [8.125, 3.782, 14.952], [7.607, 3.768, 19.762], [0.726, 2.634, 26.63], [2.469, 0.232, 24.62], [4.112, 8.424, 21.031], [7.718, 6.951, 22.906], [5.968, 9.446, 21.054], [2.558, 5.829, 22.541], [9.88, 5.32, 17.686], [9.17, 7.986, 17.86], [2.938, 2.642, 14.478], [0.724, 9.322, 25.104], [9.473, 8.21, 24.817], [5.969, 0.235, 24.621], [0.721, 0.193, 26.574], [4.224, 4.073, 25.104], [2.47, 5.481, 24.619], [5.811, 1.942, 20.774], [9.389, 2.1, 20.884], [5.974, 6.736, 26.205], [5.968, 5.484, 24.619], [7.762, 8.381, 21.439], [0.734, 4.264, 23.029], [1.492, 7.678, 17.823], [4.224, 0.193, 26.576], [6.756, 6.761, 20.649], [5.975, 8.209, 24.817], [4.188, 9.582, 22.989], [9.462, 5.485, 24.62], [4.093, 4.004, 16.182], [9.381, 0.535, 22.436], [9.474, 2.96, 24.817], [2.474, 1.486, 26.204], [4.111, 3.169, 21.346], [4.224, 5.442, 26.575], [4.379, 6.854, 22.397], [0.664, 1.553, 22.564], [0.711, 6.775, 22.994], [4.653, 0.335, 14.735], [4.539, 4.795, 12.306], [5.353, 4.668, 20.697], [4.22, 1.64, 22.731], [0.495, 3.92, 17.456], [1.005, 5.8, 15.378], [0.543, 3.072, 18.922], [6.378, 8.831, 15.503], [7.072, 6.192, 17.72], [8.642, 6.35, 15.362], [6.731, 10.009, 14.386], [8.608, 6.466, 17.111], [2.479, 2.054, 20.911], [4.76, 4.649, 17.818], [1.412, 7.392, 14.965], [3.284, 1.198, 15.352], [7.583, 1.546, 22.276], [5.806, 9.668, 12.814], [7.63, 2.19, 20.328], [3.307, 9.107, 11.929], [0.295, 8.767, 18.272], [2.139, 4.28, 17.086], [10.427, 2.87, 16.294], [4.079, 5.465, 14.839], [8.244, 9.618, 13.796], [9.936, 4.696, 20.882], [0.164, 8.419, 15.451], [0.659, 8.069, 21.725], [7.711, 4.402, 22.916], [5.62, 3.099, 15.258], [3.625, 1.891, 16.918], [0.568, 9.048, 19.939], [2.215, 7.428, 21.186]]}, "structure_after_r2SCAN": {"cell_angstrom": [10.5, 10.5, 32.0], "elements": "Si O O O O O O Si O Si O O Si O Si Si O O O O O O O Si O Si Si Si O Si O O Si O Si O O O Si Si O O O O O O Si Si O O O O O O Si Si O O O O O Si Si O O O O Si O Si O Si O Hf Hf O Hf Hf Hf O O Hf Hf O O Hf Hf O Hf O O O O O O O Hf O Hf Hf O O O Hf O O O O O O Hf O O Hf O O O Hf O O O Hf O O O Hf O Hf O O O O O O O Hf Hf O Hf Hf O O O O O O O O Tc O O O O O Tc Ge O O Tc Tc O O Tc O Tc O O O O O O Ge O O O O O", "tags": "000101010101000101100110101010011100000101101001111000110010110010111110122221212221221211212122211112212211221111111222222112211121212112212111111111111111111111111111111111111", "positions_angstrom": [[4.192, 7.309, 6.489], [10.113, 2.678, 7.165], [5.676, 0.878, 5.367], [4.828, 7.215, 12.976], [7.445, 2.252, 6.873], [6.546, 5.552, 13.935], [2.158, 2.069, 6.644], [4.894, 8.552, 12.11], [2.629, 6.923, 6.262], [8.475, 1.968, 12.079], [1.363, 6.406, 8.59], [1.371, 7.86, 10.72], [7.486, 5.762, 8.824], [6.693, 7.176, 8.711], [5.198, 10.013, 6.186], [8.75, 0.264, 9.923], [8.448, 8.192, 6.623], [7.735, 5.4, 10.38], [3.04, 7.789, 15.689], [10.499, 6.681, 6.222], [5.989, 3.708, 5.5], [3.736, 3.282, 10.325], [0.806, 10.051, 17.615], [3.377, 1.341, 7.44], [1.698, 7.472, 13.194], [1.363, 6.176, 6.962], [0.513, 0.739, 11.668], [5.959, 2.256, 6.25], [5.299, 8.393, 10.55], [1.162, 3.162, 7.326], [6.44, 9.789, 7.208], [8.883, 5.359, 12.903], [1.207, 6.308, 10.203], [4.442, 7.066, 19.425], [8.837, 1.728, 7.47], [5.156, 6.067, 6.13], [8.263, 9.516, 9.026], [6.666, 4.734, 7.87], [5.213, 7.354, 9.327], [8.985, 4.936, 11.331], [4.788, 8.552, 5.583], [7.262, 2.234, 13.107], [4.755, 5.868, 9.895], [4.737, 2.256, 7.35], [7.894, 0.696, 11.225], [1.644, 3.34, 8.881], [6.424, 5.077, 6.276], [7.023, 2.551, 14.691], [10.292, 0.094, 10.358], [7.289, 1.018, 15.314], [8.874, 3.319, 11.282], [8.926, 6.031, 8.14], [8.643, 1.626, 9.078], [3.774, 10.405, 6.856], [4.994, 5.695, 13.526], [8.072, 5.233, 14.317], [4.245, 7.67, 8.087], [7.83, 5.786, 5.775], [1.074, 9.95, 12.443], [1.404, 4.589, 6.639], [10.328, 5.606, 10.71], [1.88, 8.623, 12.054], [8.938, 6.659, 6.63], [8.978, 0.225, 6.858], [9.926, 1.461, 12.639], [2.813, 1.052, 8.937], [2.398, 5.458, 10.892], [2.466, 2.355, 9.889], [1.63, 1.799, 11.154], [3.893, 4.835, 10.824], [2.111, -0.155, 14.999], [8.029, 9.513, 7.416], [2.836, 9.61, 20.857], [9.403, 1.144, 26.288], [4.155, 8.977, 25.187], [0.656, 7.538, 26.711], [5.904, 1.142, 26.288], [5.788, 0.049, 22.584], [9.403, 6.393, 26.286], [7.616, 0.85, 19.04], [2.405, 7.86, 24.894], [7.653, 8.98, 25.19], [2.404, 6.39, 26.284], [4.188, 4.011, 23.075], [0.651, 5.097, 26.653], [0.654, 3.726, 25.185], [0.685, 2.904, 21.383], [7.649, 5.1, 26.66], [2.437, 0.19, 22.444], [2.404, 4.186, 21.128], [7.655, 2.292, 26.714], [8.933, 9.565, 20.994], [5.904, 2.612, 24.898], [9.564, 7.051, 21.294], [7.655, 7.541, 26.714], [4.153, 7.538, 26.712], [7.652, 3.73, 25.188], [0.642, 9.183, 22.845], [9.36, 5.317, 22.589], [5.695, 5.636, 19.239], [7.61, 9.328, 23.138], [2.404, 2.61, 24.893], [4.152, 2.289, 26.712], [6.084, 5.322, 22.533], [7.649, -0.15, 26.662], [9.392, -0.11, 24.703], [8.106, 3.73, 14.998], [7.519, 3.422, 19.817], [0.656, 2.288, 26.712], [2.4, -0.114, 24.702], [4.051, 8.095, 21.123], [7.65, 6.622, 23.008], [5.916, 9.095, 21.141], [2.509, 5.489, 22.629], [9.968, 5.19, 17.681], [9.289, 7.882, 17.789], [3.102, 1.93, 13.573], [0.654, 8.976, 25.186], [9.403, 7.864, 24.899], [5.899, -0.111, 24.702], [0.651, -0.153, 26.655], [4.154, 3.727, 25.185], [2.401, 5.136, 24.701], [5.735, 1.6, 20.811], [9.333, 1.748, 20.913], [5.904, 6.39, 26.287], [5.898, 5.139, 24.7], [7.714, 8.054, 21.534], [0.658, 3.92, 23.105], [1.586, 7.393, 17.891], [4.154, -0.153, 26.658], [6.804, 6.385, 20.733], [5.905, 7.863, 24.899], [4.118, 9.242, 23.05], [9.392, 5.14, 24.701], [4.138, 3.938, 16.192], [9.317, 0.208, 22.516], [9.404, 2.614, 24.899], [2.404, 1.14, 26.285], [4.049, 2.831, 21.429], [4.154, 5.096, 26.657], [4.325, 6.517, 22.472], [0.597, 1.214, 22.638], [0.658, 6.426, 23.115], [4.872, 0.104, 14.828], [4.603, 4.739, 12.27], [5.263, 4.346, 20.745], [4.165, 1.299, 22.804], [0.615, 3.819, 17.529], [1.183, 5.694, 15.316], [0.568, 2.917, 18.955], [6.702, 8.713, 15.507], [7.154, 6.042, 17.82], [8.693, 6.266, 15.403], [6.885, 9.94, 14.41], [8.656, 6.349, 17.166], [2.42, 1.719, 20.982], [4.995, 4.381, 17.741], [1.586, 7.309, 15.012], [3.349, 0.959, 14.927], [7.514, 1.223, 22.333], [5.986, 9.547, 12.82], [7.56, 1.84, 20.389], [3.405, 9.159, 12.057], [0.439, 8.56, 18.294], [2.257, 4.292, 17.271], [10.65, 2.814, 16.286], [4.067, 5.37, 14.79], [8.41, 9.651, 13.775], [9.87, 4.349, 20.95], [0.316, 8.288, 15.521], [0.606, 7.709, 21.859], [7.646, 4.062, 22.976], [5.55, 2.966, 15.112], [3.28, 1.991, 16.356], [0.512, 8.763, 19.971], [2.147, 7.089, 21.268]]}, "run_times": ["melt and quench of 2 cells with the learned potential PET-MAD, 64 runs (177 atoms): 2,318 to 9,558 s each on 4 vCPUs (AMD EPYC, Intel Xeon).", "r²SCAN relaxation, 124 runs (177 atoms): 171 to 2,116 s each on 16 vCPUs (AMD EPYC, Intel Xeon).", "HSE06 single point, 3 runs (177 atoms): 938 to 993 s each on 16 vCPUs (AMD EPYC)."]}